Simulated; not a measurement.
{"formula": "AsS2", "space_group": "P2_1", "property": "point defect", "of": {"defect": "F on S's site", "site": ["S", "2a", 0.3191, 0.5065, 0.4359]}, "method": {"name": "DD-RSH-CAM supercell at one k-point, with the atoms held where r²SCAN+rVV10 left them after a search in PBEsol, and corrected for its size", "program": "VASP 6.6.1, with our DFT code for the band gap and the permittivities, and pydefect 0.10.1 for the correction", "known_error": "Seventeen donors' levels were 0.19 eV from measured ones on average, but the six deeper than 0.1 eV were 0.4 off and the worst 1.7."}, "notes": ["Charges from +1 to −1 were calculated, in a supercell of 72 atoms whose images lie 10.0 Å apart. There, at one mean-value k-point, away from Γ, VASP relaxed twelve defect structures with PBEsol, and then, with r²SCAN+rVV10, the best at each charge that the defect held. A relaxation stops, often at its first step in the second functional, once it is predicted to gain under 4 meV more in the first or 8 meV in the second, and that gain is counted. One that runs out of steps may have up to 50 meV left. The size correction (after Kumagai and Oba) uses a static permittivity of 7.4 to 13.7 by axis. Of three sites it is on the one that is lowest at a charge of +1, by 0.00 and 0.33 eV in PBEsol. Its other charges were started only there, and on another site its levels may differ. Of the eight sites that S has, only three were calculated.", "Only the nearest neighbours are listed, so longer bonds may be left out.", "The remaining notes are on the crystal's structure and ground state.", "The gap in r²SCAN+rVV10 is typically 20 to 30% too narrow, by our tests."], "caution": "Some of these results are doubtful; see the notes after them.", "values": {"host_band_gap_eV": 2.28, "stable_charges": [1, -1], "further_charges_may_be_stable": true, "transition_levels": [{"charges": "+1/-1", "above_valence_band_eV": 1.47, "below_conduction_band_eV": 0.81}]}, "structure": {"cell": {"a": 7.154, "b": 10.007, "c": 7.922, "beta": 106.16}, "sites": [["As", "2a", 0.0355, 0, 0.3759], ["As", "2a", 0.1107, 0.5092, 0.1562], ["As", "2a", 0.2676, 0.2839, 0.9375], ["As", "2a", 0.4055, 0.2906, 0.4684], ["S", "2a", 0.0509, 0.2848, 0.6594], ["S", "2a", 0.0532, 0.2877, 0.1117], ["S", "2a", 0.237, 0.9742, 0.6592], ["S", "2a", 0.2693, 0.0007, 0.2194], ["S", "2a", 0.3186, 0.5054, 0.9783], ["S", "2a", 0.3191, 0.5065, 0.4359], ["S", "2a", 0.3616, 0.7885, 0.6858], ["S", "2a", 0.3957, 0.8154, 0.2457]], "relaxed_in": "r²SCAN+rVV10", "starting_structure": "a calculated one from the Materials Project"}, "ground_state": {"method": "r²SCAN+rVV10", "program": "our DFT code", "energy_above_hull_meV_per_atom": 18, "magnetic_order": "none"}, "notes_on_the_results": {"notes": ["VASP then ran DD-RSH-CAM on three of the defect's structures and on the perfect cell, with the atoms held. Those are the states that were stable in r²SCAN or might become so, and the hybrid hasn't tested any other charge. The valence-band top is the perfect cell's highest level, moved by r²SCAN's step from its k-point to the true top, and the gap of 2.3 eV is DD-RSH-CAM's by our DFT code. DD-RSH-CAM's share of exact exchange falls from 100% at short range to 14% at long range, which is the inverse of the crystal's electronic permittivity, and is half way between at 0.4 Å.", "As the Fermi level rises through the gap, the defect's charge goes from +1 to −1. (+1/−1) lies 1.47 eV above the valence-band top and 0.81 eV below the conduction-band bottom. It takes more than one electron at once, but there the charge 0 lies 0.09 eV higher, so near that a negative U isn't shown.", "Counting from the valence-band top, the study from r²SCAN+rVV10's energies, in HSE06's gap of 2.1 eV, has (+1/−1) at 1.28 eV. That puts (+1/−1) 0.78 eV below HSE06's conduction-band bottom.", "At a charge of +1, it has 1 As at 1.78 Å, where S had 2 As at 2.24 to 2.30 Å, and lies 0.6 Å off the site, and one As atom has moved 0.8 Å away from the defect's site. At a charge of −1, it has 1 As at 1.89 Å, where S had 2 As at 2.24 to 2.30 Å, and lies 1.0 Å off the site, and one As atom has moved 1.2 Å towards the defect's site.", "At a charge of 0, DD-RSH-CAM leaves a force of 1.0 eV/Å, net of any in the perfect cell, on an atom of a localised state that misses being stable by 0.09 eV, so that state might gain up to some tenths of an eV by relaxing.", "The remaining notes are on the crystal's structure and ground state.", "Only estimates put some other structures of this formula higher, so one may still be lower. They rest partly on a stored DFT result in ABINIT's r²SCAN, shifted by a fit to the scale of our DFT code's r²SCAN+rVV10, and partly on a structure that a learned potential relaxed, and DFT didn't."]}, "run_times": {"this_property": ["Our DFT code, r²SCAN DFPT permittivity and Born charges with their ground state (24 atoms, 40 k-points, 40-point k-mesh for the density and further k-points of its own for the field's response): 2.2 min on 16 vCPUs (AMD EPYC).", "Our DFT code, RPA@r²SCAN dielectric matrix at one q-point with its ground state (24 atoms, 2 k-points, 2,272 empty bands, 100 eV screening cutoff): 2.0 min on 16 vCPUs (AMD EPYC).", "Our DFT code, DD-RSH-CAM single point (24 atoms, 36 k-points): 4.0 min on 32 vCPUs (AMD EPYC).", "Our DFT code, r²SCAN single point (24 atoms, 20 k-points): 17 s on 4 vCPUs (AMD EPYC).", "Our DFT code, r²SCAN single point (24 atoms, 72 k-points): 19 s on 16 vCPUs (AMD EPYC).", "Our DFT code, r²SCAN single point with band energies, 2 runs (24 atoms): 12 s (40 k-points, bands at 4 k-points) and 29 s (20 k-points, bands at 69 k-points) on 16 vCPUs (AMD EPYC).", "Our DFT code, r²SCAN single point with band energies (24 atoms, 20 k-points, bands at 5 k-points): 25 s on 4 vCPUs (AMD EPYC).", "Our DFT code, HSE06 single point (24 atoms, 36 k-points): 2.6 min on 32 vCPUs (AMD EPYC).", "Our DFT code, r²SCAN DFPT Γ-point phonons, permittivity and Born charges with their ground state (24 atoms, 40 k-points, 40-point k-mesh for the density and further k-points of its own for the field's response): 3.9 min on 16 vCPUs (AMD EPYC).", "pydefect, finite-size charge corrections, 13 runs: 2 to 4 s each on 4 vCPUs, summing to 41 s.", "Its runs, timed or not, include those on the perfect crystal, and the semilocal search for the defect's structures."]}}